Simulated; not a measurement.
{"formula": "Sc2ZnGe2", "space_group": "P4/mbm", "property": "band gap", "method": {"name": "HSE06, without phonons or spin–orbit coupling", "program": "dft", "known_error": "In our tests HSE06 closed several narrow gaps, of up to 0.3 eV, and an optical one of 0.75 eV. A zero can also be false where the real crystal has a lower symmetry."}, "structure": {"cell": {"a": 6.717, "c": 4.011}, "sites": [["Sc", "4g", 0.1758, 0.6758, 0], ["Zn", "2b", 0, 0, 0.5], ["Ge", "4h", 0.3708, 0.8708, 0.5]], "relaxed_in": "r²SCAN", "starting_structure": "a calculated one, made by putting other elements into a structure from the Materials Project or the Crystallography Open Database and relaxing it with the learned potential PET-OMat"}, "values": {"band_gap_eV": 0.0}, "ground_state": {"method": "r²SCAN", "program": "dft", "energy_above_hull_meV_per_atom": 19, "band_gap_eV": 0.0, "magnetic_order": "none"}, "run_times": {"this_property": ["HSE06 single point with band energies (10 atoms, 108 k-points, bands at 7 k-points): 2.4 min on 16 vCPUs (AMD EPYC)."]}}